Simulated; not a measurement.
{"formula": "FrAcPo2", "space_group": "R-3m", "property": "spin–orbit splittings at the band edges", "method": {"name": "r²SCAN with spin–orbit coupling", "program": "dft", "known_error": "In our tests on 11 semiconductors with no atom heavier than tellurium, r²SCAN's split-off energies were typically 5% under the measured ones (in Carrier and Wei, arXiv:cond-mat/0403409), while its gaps are usually too narrow, and its spin splittings have had only one test against measurement (Sakano et al., arXiv:1205.3005)."}, "notes": ["The bands, and so the gap, were made self-consistent with spin–orbit coupling, with no atom moved.", "The crystal has an inversion, which with time reversal keeps every level twofold, so no band's spins are split.", "Coordinates of k are in the reciprocal axes of the conventional cell.", "The remaining notes are on the crystal's structure and ground state.", "Nearly all the compounds of Fr and Po from which the hull is built are copies of like elements' compounds, so a missing competing phase is likelier than usual.", "Without spin–orbit coupling, the gap in r²SCAN+rVV10 of a compound of Pb, Bi or Po can be far wider than the real one, as it is in PbTe and Bi₂Te₃.", "With spin–orbit coupling a gap in r²SCAN+rVV10 is usually too narrow, so it needn't be nearer the real one than the gap without."], "values": {"r²SCAN_gap_without_the_coupling_eV": 1.96, "r²SCAN_gap_with_the_coupling_eV": 1.24, "valence_top_at": "Γ", "conduction_bottom_at": "zone-boundary point k = (0, 0.5, 1)", "valence_spin_splitting_meV": 0, "valence_spin_splitting_coefficient_α_eV_Å": 0, "conduction_spin_splitting_meV": 0, "conduction_spin_splitting_coefficient_α_eV_Å": 0}, "structure": {"cell": {"a": 4.959, "c": 27.724}, "sites": [["Fr", "3a", 0, 0, 0], ["Ac", "3b", 0, 0, 0.5], ["Po", "6c", 0, 0, 0.2345]], "relaxed_in": "r²SCAN+rVV10", "starting_structure": "a guess, made by putting other elements into another crystal's structure, with its cell estimated from like compounds, by learned potentials and a fit to DFT's volumes"}, "ground_state": {"method": "r²SCAN+rVV10", "program": "dft", "energy_above_hull_meV_per_atom": 0, "magnetic_order": "none"}, "notes_on_the_results": {"notes": ["Without the coupling, the valence edge at Γ has three levels within 193 meV. With it, the second pair of levels there lies 166 meV lower than the first, and the third 1.45 eV lower. The closest fit to one threefold level has a split-off energy of 1.36 eV. That doesn't count as a value, since without the coupling another level lies 1.13 eV lower, and the coupling here may be strong enough to mingle the two.", "Without the coupling, the conduction edge isn't a threefold level that lies clear of the other bands, so it gets no split-off energy."]}, "run_times": {"this_property": ["r²SCAN single point, 2 runs (4 atoms): 3 s (49 k-points) and 9 s (242 k-points) on 4 vCPUs (AMD EPYC).", "r²SCAN single point with band energies, 2 runs (4 atoms, 49 k-points): 6 s (bands at 21 k-points) and 17 s (bands at 57 k-points) on 4 vCPUs.", "r²SCAN+SOC single point with band energies (4 atoms, 49 k-points, with a search for the band edges over many further k-points): 92 s on 16 vCPUs (Intel Xeon).", "Together these used 27 vCPU-minutes."]}}